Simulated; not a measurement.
{"formula": "Ca2Mg2GeSi", "space_group": "P4mm", "property": "point defect", "of": {"defect": "Al on Mg's site"}, "method": {"name": "r²SCAN supercell at one k-point, searched from several starting structures in PBEsol, corrected for its size, and set against HSE06's band edges", "program": "VASP 6.6.1, with our DFT code for the band edges and the permittivity, and pydefect 0.10.1 for the correction"}, "notes": ["Charges from +1 to −1 were calculated, in a supercell of 48 atoms whose images lie 11.4 Å apart. There, at one mean-value k-point, away from Γ, VASP relaxed eight defect structures with PBEsol, and then, with r²SCAN, the best at each charge that the defect held. A relaxation stops, often at its first step in the second functional, once it is predicted to gain under 4 meV more in the first or 8 meV in the second, and that gain is counted. One that runs out of steps may have up to 50 meV left. The size correction (after Kumagai and Oba) uses a static permittivity of 23 to 27 by axis, from our DFT code's perturbation theory with r²SCAN. That functional gives this crystal a direct gap of only 0.32 eV, so the permittivity is a rough one, from a coarse k-mesh that avoids the points of high symmetry.", "Only the nearest neighbours are listed, so longer bonds may be left out."], "caution": "Some of these results are doubtful; see the notes after them.", "structure": {"cell": {"a": 4.391, "c": 7.295}, "sites": [["Ca", "1a", 0, 0, 0], ["Ca", "1b", 0.5, 0.5, 0.3086], ["Mg", "2c", 0.5, 0, 0.6554], ["Ge", "1a", 0, 0, 0.4214], ["Si", "1b", 0.5, 0.5, 0.8853]], "relaxed_in": "r²SCAN", "starting_structure": "a calculated one from the Open Quantum Materials Database"}, "values": {"host_band_gap_eV": 0.5, "stable_charges": [1, 0], "transition_levels": [{"charges": "+1/0", "above_valence_band_eV": 0.48, "below_conduction_band_eV": 0.01, "kind": "shallow donor"}], "formation_energy_with_fermi_level_at_valence_band_top_eV": {"+1": -0.11, "0": 0.38}, "formation_energy_with_fermi_level_in_mid_gap_eV": 0.14, "growth_for_these_energies": {"favours_the_defect": "most", "chemical_potentials_from_elements_at_0_K_eV": {"Al": -0.1, "Mg": -0.27}, "in_equilibrium_with": ["the phases into which the crystal would decompose, in its place", "solid CaMgSi from the Materials Project", "solid CaAlSi from the Materials Project"]}}, "ground_state": {"method": "r²SCAN", "program": "our DFT code", "energy_above_hull_meV_per_atom": 24, "magnetic_order": "none"}, "notes_on_the_results": {"notes": ["Aligned by the mean electrostatic potential, HSE06's valence-band top lies 0.16 eV below r²SCAN's, and its conduction-band bottom 0.06 eV above r²SCAN's, whose gap is 0.28 eV with the supercell's settings. Unless it is said below, a deep level stays put while those edges move, so its depth changes by that edge's shift.", "The level (+1/0) is shallow: no deeper state of its electron was found by a search that began in PBEsol, and a hydrogen-like model with a calculated band mass of 0.52 free-electron masses binds it by roughly 0.011 eV.", "At a charge of +1, it has 2 Si at 2.65 Å, 2 Ge at 2.70 Å, 4 Mg at 3.11 Å and 4 Ca at 3.33 to 3.35 Å, where Mg had 2 Si at 2.76 Å, 2 Ge at 2.78 Å, 4 Mg at 3.10 Å and 4 Ca at 3.34 Å.", "These energies put the crystal 24 meV per atom above its competing phases of other formulas, which is within the functional's error, so it is taken as level with them, which narrows the chemical potentials' range or fixes them.", "At a charge of −1 the extra electrons spread widely from each of the search's usual starting structures that settled in PBEsol, whose conduction band lies too low. So three distorted starting structures were relaxed again at a k-point where that band lies 0.40 eV higher. None gave a settled structure with those electrons localised in the gap. A DX centre isn't ruled out.", "With the Fermi level less than 0.11 eV above the valence-band top its energy is below zero, so it would form until it had pushed the Fermi level back.", "The remaining notes are on the crystal's structure and ground state.", "In r²SCAN, a gap as narrow as this crystal's is often half the real one, or less."], "on_the_method": {"known_error": "Twenty donors' levels were 0.15 eV from measured ones on average, but the seven deeper than 0.1 eV were 0.4 off and the worst 1.4; formation energies were 0.5 eV off for Schottky and Frenkel pairs, nearly all in halides, and a like calculation of neutral oxygen vacancies was 0.8 eV off."}}, "run_times": {"this_property": ["Our DFT code, r²SCAN single point (6 atoms, 64 k-points): 7 s on 4 vCPUs (Intel Xeon).", "Our DFT code, HSE06 single point with band energies, 6 runs (6 atoms, 108 k-points): from 31 s (bands at 4 k-points) to 97 s (bands at 6 k-points) on 16 vCPUs, summing to 6.1 min.", "Our DFT code, r²SCAN single point with band energies (6 atoms, 128 k-points, bands at 4 k-points): 9 s on 4 vCPUs (Intel Xeon).", "Our DFT code, r²SCAN DFPT permittivity and Born charges with their ground state (6 atoms, 75 k-points): 3.2 min on 4 vCPUs (Intel Xeon).", "Our DFT code, r²SCAN DFPT Γ-point phonons with their ground state (6 atoms, 75 k-points): 10 min on 4 vCPUs (Intel Xeon).", "pydefect, finite-size charge corrections, 7 runs: 2 s each on 4 vCPUs, summing to 14 s.", "Its runs, timed or not, include those on the perfect crystal, and any on an element, but not those behind its hull of competing phases."]}}